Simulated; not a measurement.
{"formula": "PtGa2", "space_group": "Fm-3m", "property": "phonon-limited electrical resistivity", "method": {"name": "Harmonic phonons and their coupling to the electrons by linear response in PBEsol, with spin–orbit coupling, and then the Boltzmann equation, whose result our own script scales to the converged plasma energy", "program": "dft", "known_error": "In our tests on 16 heavy metals it gave 0.6 to 1.3 times the measured resistivities, and typically 0.85 times."}, "notes": ["The mesh of phonons stands for a supercell 13 Å wide. The electrons' smearing of 0.4 eV, with which the phonons were calculated, can hide a weak charge-density wave. For the sums over the Fermi surface, the phonons and their coupling were interpolated onto a much denser mesh.", "The wire is a square one along an edge of the cubic cell, whose walls scatter every electron diffusely. Wires in other directions may differ: in our two tests on cubic metals, they gave up to 7% more in NiAl, and about twice as much in ReO₃.", "In our tests on 19 superconductors, which were without spin–orbit coupling, λ in PBEsol missed the value inferred from experiment by a factor of 1.4 on average.", "It's in PBEsol since the DFT code's linear response in r²SCAN doesn't take spin–orbit coupling."], "caution": "Some of these results are doubtful; see the notes after them.", "structure": {"cell": {"a": 5.935}, "sites": [["Pt", "4a", 0, 0, 0], ["Ga", "8c", 0.25, 0.25, 0.25]], "relaxed_in": "r²SCAN", "starting_structure": "a measured one from the Crystallography Open Database"}, "values": {"resistivity_300K_microohm_cm": 12, "resistivity_rise_300K_percent_per_K": 0.35, "resistivity_77K_microohm_cm": 2.5, "resistivity_of_8nm_wire_along_best_of_three_axes_300K_microohm_cm": 22, "current_weighted_mean_free_path_300K_nm": 7.3, "drude_lifetime_300K_fs": 6.6, "electronic_thermal_conductivity_by_wiedemann_franz_300K_W_per_m_K": 61, "plasma_energy_eV": 7.9, "root_mean_square_fermi_speed_1e6_m_per_s": 1.04, "states_of_both_spins_at_fermi_level_per_eV_per_atom": 0.38, "electron_phonon_coupling_lambda": 0.65, "transport_electron_phonon_coupling": 0.64, "phonon_energy_below_which_half_of_the_transport_coupling_lies_meV": 7.5, "phonon_energy_below_which_half_of_the_resistivity_at_77K_lies_meV": 6.3}, "measured": ["Measured: resistivity 19.05 μΩ cm (single crystal, 293 K, four-probe)."], "ground_state": {"method": "r²SCAN", "program": "dft", "energy_above_hull_meV_per_atom": 0, "magnetic_order": "none"}, "notes_on_the_results": {"notes": ["The values aren't for the structure given, but for the one to which it relaxes again in PBEsol without spin–orbit coupling, where its volume is 0.7% smaller.", "In μΩ cm, the resistivity is 1207 times the transport coupling, λ_tr, over the square of the plasma energy in eV, times 0.98 for how fully 300 K excites the phonons, and times 0.99 for the rest: the current favours the states that scatter least, and the bands change within kT of the Fermi level. The rise with temperature and the value at 77 K are by Ziman's formula, which at 77 K lay 10 to 80% above the full Boltzmann equation in our tests.", "The mean free path isn't scaled to the converged plasma energy, and its convergence with the mesh for the Fermi surface wasn't checked. With an eighth of the points on the mesh for the Fermi surface, the resistivity comes out within 1%, and the wire's differs by under 1%. The full mesh's density of states is within 3% of the converged one. The phonons' own mesh wasn't refined. The phonons were calculated directly at none of the wavevectors that would double the primitive cell, so an instability there could be missed."]}, "run_times": {"this_property": ["PBEsol single point (3 atoms, 6×6×6 k-mesh): 3 s on 4 vCPUs (Intel Xeon 6975P-C).", "PBEsol relaxation, 2 runs (3 atoms): 6 s (16×16×16 k-mesh, 4 steps) and 16 s (9×9×9 k-mesh, 5 steps) on 4 vCPUs.", "PBEsol+SOC DFPT electron–phonon coupling with its ground state, Boltzmann resistivity and Eliashberg equations (3 atoms, 9×9×9 k-mesh, 3×3×3 q-mesh, 24×24×24 fine k- and q-mesh): 6.3 min on 60 vCPUs (Intel Xeon).", "Together these used 6.3 vCPU-hours."]}}